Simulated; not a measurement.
{"formula": "KFe3(HAsO4)2(AsO4)2", "space_group": "C2/c", "property": "altermagnetism and spin splitting", "method": {"name": "r²SCAN+U (U = 2.5 eV on Fe)", "program": "dft", "known_error": "Its classing of a given order agreed with a second analysis for all 137 antiferromagnets in our tests, so it is as sure as the calculated order and structure."}, "notes": ["These values belong to the calculated collinear order, which may well not be the real one, and another order would have others.", "The remaining notes are on the crystal's structure and ground state.", "A non-collinear magnetic order, of which none was calculated, may be lower.", "In our tests on oxides, the gap in r²SCAN with a U missed measured ones by 0.5 eV on average, and was about as often too wide as too narrow.", "r²SCAN+U can choose the wrong magnetic order, or give one to a crystal that really has none."], "structure": {"cell": {"a": 19.081, "b": 6.603, "c": 11.002, "beta": 100.27}, "sites": [["K", "4e", 0, 0.1602, 0.25], ["Fe", "4c", 0.25, 0.25, 0], ["Fe", "8f", 0.1495, 0.4789, 0.2258], ["H", "8f", 0.0379, 0.2505, 0.6002], ["As", "8f", 0.0783, 0.3397, 0.9487], ["As", "8f", 0.1977, 0.0202, 0.7295], ["O", "8f", 0.0072, 0.1764, 0.9084], ["O", "8f", 0.071, 0.4559, 0.0817], ["O", "8f", 0.0808, 0.4902, 0.337], ["O", "8f", 0.1464, 0.1777, 0.2466], ["O", "8f", 0.1468, 0.2228, 0.6882], ["O", "8f", 0.1486, 0.1846, 0.9655], ["O", "8f", 0.2377, 0.441, 0.14], ["O", "8f", 0.24, 0.476, 0.8642]], "relaxed_in": "r²SCAN+U (U = 2.5 eV on Fe)", "starting_structure": "a measured one from the Crystallography Open Database"}, "values": {"is_altermagnet": false, "largest_spin_moment_within_a_sphere_μB": 4.01, "best_other_order_less_best_altermagnet_meV_per_magnetic_atom": -7.1}, "ground_state": {"method": "r²SCAN+U", "program": "dft", "energy_above_hull_meV_per_atom": 0, "magnetic_order": "antiferromagnetic"}, "notes_on_the_results": {"notes": ["In the calculated order, spins are opposed in 3/4 of the Fe1–Fe2 pairs at 3.73 Å and in half of the Fe2–Fe2 pairs at 5.02 Å. An element's sites are numbered as they come in the structure. The real crystal's pattern can be another.", "It isn't an altermagnet, since a translation takes one spin's atoms to the other's, which makes the two spins' bands the same at every k-point. Of the orders that were searched, the best altermagnet lies 7.1 meV per Fe higher. That compares the best order of each sort on the structure and k-points of the search's rougher runs, and so leaves out what each gains by relaxing."]}}